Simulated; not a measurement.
{"formula": "CaZr4(PO4)6", "space_group": "R-3", "property": "vacancy", "of": {"defect": "O vacancy", "site": ["O", "18f", 0.042, 0.2088, 0.6932], "charge": 0}, "method": {"name": "r²SCAN supercell, relaxed in a fixed cell", "program": "dft", "known_error": "In 25 pure metals the vacancy's energy was 0.3 eV from the measured one on average and up to 1.1 eV off, and O's in twelve oxides 0.8 eV and up to 1.9; no alloy or metallic compound was checked, and of magnetic compounds only two oxides, whose O vacancies were 0.3 and 0.9 eV too high."}, "notes": ["It is in a supercell of 140 atoms that repeats every 12.7 Å.", "In the compound the chemical potential of O is at most its element's, and wherever it is lower, the vacancy costs less by as much.", "Only the neutral defect was calculated, though in a crystal with a gap a charged one may cost less.", "An element's sites are numbered in the order in which the structure lists them.", "The remaining notes are on the crystal's structure and ground state.", "The gap in r²SCAN is typically 20 to 30% too narrow, by our tests."], "structure": {"cell": {"a": 8.857, "c": 22.641}, "sites": [["Ca", "3a", 0, 0, 0], ["Zr", "6c", 0, 0, 0.1485], ["Zr", "6c", 0, 0, 0.3613], ["P", "18f", 0.0109, 0.293, 0.7469], ["O", "18f", 0.0086, 0.1964, 0.8036], ["O", "18f", 0.0131, 0.8302, 0.917], ["O", "18f", 0.0406, 0.2132, 0.4096], ["O", "18f", 0.042, 0.2088, 0.6932]], "relaxed_in": "r²SCAN", "starting_structure": "a calculated one from the Materials Project"}, "values": {"formation_energy_with_its_atom_put_in_its_element_eV": 4.86, "the_same_with_no_atom_moved_eV": 5.54, "element_as": "O₂ molecules", "change_of_net_moment_muB": 0.0}, "ground_state": {"method": "r²SCAN", "program": "dft", "energy_above_hull_meV_per_atom": 0, "magnetic_order": "none"}, "notes_on_the_results": {"notes": ["Of the sites that DFT relaxed, the cheapest is O4.", "Relaxing moves the nearest atom, P, by 0.37 Å inwards. The distances that shorten by 0.4 Å or more, to under 3.6 Å, are 2 O–P from 4.05 to 3.58 Å.", "The crystal's gap in r²SCAN is 4.98 eV, and the vacancy leaves 2.0 electrons in it, about 1.2 eV above the valence band.", "A learned potential (PET-OMat) gave DFT its first guesses, and found no other low minimum by pushing the atoms around this vacancy. From the undistorted crystal, DFT reached the same energy. Also relaxed: O3, 0.10 eV higher (its largest move is P's 0.31 Å and its highest filled level lies about 1.1 eV above the valence band); O1, 0.32 eV higher (its largest move is P's 0.35 Å and its highest filled level lies about 1.0 eV above the valence band); O2, 0.46 eV higher (its largest move is P's 0.31 Å and its highest filled level lies about 1.1 eV above the valence band)."]}, "run_times": {"this_property": ["The learned potential PET-OMat, relaxations of a supercell with a vacancy (139 atoms, 4 defect positions): 4.9 min on 16 vCPUs (AMD EPYC).", "r²SCAN relaxation in a fixed cell, 9 runs (4 k-points): from 48 s (140 atoms, 6 steps) to 71 s (139 atoms, 8 steps) on 16 vCPUs (AMD EPYC), summing to 9.0 min.", "r²SCAN single point, 23 runs: from 11 s (35 atoms, 108 k-points) to 2.6 min (139 atoms, 3×3×3 k-mesh) on 16 vCPUs (AMD EPYC), summing to 22 min.", "r²SCAN single point (35 atoms, 16 k-points): 10 s on 4 vCPUs (AMD EPYC).", "Together these used 9.6 vCPU-hours.", "Its runs, timed or not, include those on the perfect crystal, but not any shared ones behind its element's energy."]}}